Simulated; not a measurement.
{"formula": "KPb2Cl5", "space_group": "P2_1/c", "property": "an insulator's quasiparticle gap, as photoemission measures it", "method": {"name": "a repeat of G₀W₀, starting from the crystal as relaxed in r²SCAN+rVV10", "program": "VASP 6.6.1", "settings": {"start": "r²SCAN"}, "as_run": ["VASP couldn't repeat G₀W₀ from r²SCAN. Its runs for the basis gave no result. GW on this cell needed more memory than we give it."], "the_first_calculation_in_general": "One step of many-body perturbation theory corrects a starting functional's band edges for screened exchange and correlation. Excitons, phonons and spin–orbit coupling, which usually lower absorption edges, are left out. Started from r²SCAN it averaged 0.1 eV above 24 simple solids' measured gaps, and started from HSE06 0.3, scattering by 0.2. From r²SCAN, shallow filled d levels left gaps too narrow, by 1.4 eV in CuCl and 0.5 in ZnO, probably partly because our basis is incomplete. Our DFT code calculates the quasiparticle levels. Our own scripts extrapolate them in plane waves and k-points, interpolate the corrections onto the crystal's denser bands, and for heavy atoms may estimate spin–orbit coupling from its effect in r²SCAN."}, "structure": {"cell": {"a": 8.81, "b": 7.871, "c": 12.409, "beta": 89.98}, "sites": [["K", "4e", 0.0088, 0.0513, 0.3302], ["Pb", "4e", 0.2449, 0.5689, 0.4931], ["Pb", "4e", 0.5065, 0.0124, 0.3248], ["Cl", "4e", 0.0422, 0.1786, 0.0843], ["Cl", "4e", 0.2638, 0.6891, 0.7222], ["Cl", "4e", 0.2702, 0.156, 0.8113], ["Cl", "4e", 0.2747, 0.5386, 0.9988], ["Cl", "4e", 0.4571, 0.1671, 0.0978]], "relaxed_in": "r²SCAN+rVV10", "starting_structure": "a measured one from the Crystallography Open Database"}, "values": {}, "notes_on_the_results": {"notes": ["VASP couldn't repeat G₀W₀ from r²SCAN. Its runs for the basis gave no result. GW on this cell needed more memory than we give it.", "On its main run's k-points VASP gives 5.59 eV and our DFT code 5.62. VASP's figure is set aside, since the two codes' PAW files differ in so small a basis."]}, "run_times": {"this_calculation": ["VASP, G₀W₀@r²SCAN quasiparticle energies with their ground state, 2 runs (32 atoms, 1 k-point): 30 min (2,280 bands, 105 eV screening cutoff) and 34 min (2,160 bands, 100 eV screening cutoff) on 60 vCPUs.", "VASP, G₀W₀@r²SCAN quasiparticle energies with their ground state, out of memory (32 atoms, 1 k-point, 165 eV screening cutoff): 54 s on 60 vCPUs (Intel Xeon).", "Together these used 65 vCPU-hours."]}}